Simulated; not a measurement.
{"formula": "BAs", "space_group": "F-43m", "property": "a first look at the phonon spectrum and its stability", "method": {"name": "harmonic phonons in a learned potential, starting from the crystal as relaxed in r²SCAN", "program": "the learned potential PET-OMat", "settings": {"potential": "PET-OMat"}, "run_in": "PET-OMat", "by_quantity": ["standard entropy: PET-OMat, harmonic, on a structure that the potential relaxed and DFT didn't, at 298 K", "heat capacity: PET-OMat, harmonic, at constant volume, on a structure that the potential relaxed and DFT didn't, at 298 K", "highest phonon at Γ without LO–TO splitting: PET-OMat, harmonic, on a structure that the potential relaxed and DFT didn't"], "in_general": "The potential, and not DFT, relaxes the crystal. Force constants come from moving each atom in a supercell. A potential has no electric fields or spins, so the LO–TO splitting is missing. In PET-MAD, 14 of 217 non-magnetic crystals known at room temperature have imaginary modes, and nine in ten of the stable ones' entropies lie within 8% of measured ones (CRC Handbook; Robie and Hemingway, 1995). The potential gives the forces, and no DFT is run. Our own scripts relax the crystal, and find the force constants and frequencies at the calculated wavevectors. phonopy interpolates, and the scripts sum over its modes."}, "notes": ["Dispersion: every mode's frequency in cm⁻¹ along three lines from Γ, in the reciprocal axes of the conventional cell, up to the wave that doubles the primitive cell. A point with * is interpolated."], "structure": {"cell": {"a": 4.784}, "sites": [["B", "4a", 0, 0, 0], ["As", "4c", 0.25, 0.25, 0.25]], "relaxed_in": "r²SCAN", "starting_structure": "a measured one from the Crystallography Open Database"}, "values": {"has_no_imaginary_phonon_by_a_learned_potential": true, "lowest_optical_phonon_at_Γ_(negative_if_imaginary)_by_a_learned_potential_in_cm⁻¹": 686, "highest_phonon_at_Γ_without_the_LO_shift_by_a_learned_potential_in_cm⁻¹": 686, "lowest_phonon_among_the_waves_that_double_the_cell_(negative_if_imaginary)_by_a_learned_potential_in_cm⁻¹": 137, "most_imaginary_phonon_(negative_or_0_if_there_is_none)_by_a_learned_potential_in_cm⁻¹": 0, "top_of_the_phonon_spectrum_by_a_learned_potential_in_cm⁻¹": 720, "mean_phonon_frequency_by_a_learned_potential_in_cm⁻¹": 427, "ratio_of_the_lowest_phonon_gap's_upper_edge_to_its_lower_(1_if_there_is_no_gap)_by_a_learned_potential": 1.87, "zero-point_energy_by_a_learned_potential_in_meV_per_atom": 79.5, "vibrational_entropy_at_298_K_by_a_learned_potential_in_J/(K·mol_of_atoms)": 16.0, "harmonic_heat_capacity_at_298_K_by_a_learned_potential_in_J/(K·mol_of_atoms)": 17.3}, "notes_on_the_results": {"notes": ["Harmonic phonons in the learned potential PET-OMat, which learned PBE, from moving each atom in a supercell at least 16 Å across. The potential itself relaxed the crystal, to 13.98 Å³ per atom, and every value here is for that structure, which DFT didn't relax. The potential has no electric fields, so a polar insulator's LO–TO splitting is missing, and the top of its spectrum may be too low.", "Stability: no mode is imaginary at the wavevectors that were calculated, and the interpolation finds none between them, though it can miss a weak instability to a uniform strain.", "At Γ the optical modes are at 686 (×3) cm⁻¹. The whole spectrum's top is 720 cm⁻¹.", "On the zone's boundary, where a wave doubles the cell, the lowest mode at each point is 137 cm⁻¹ at L and 194 cm⁻¹ at X. The softest has 90% of its kinetic energy on As and 10% on B, and moves the atoms mostly across the wavevector. As moves furthest.", "Branches, with each element's share of their kinetic energy: 3 from 0 to 321 cm⁻¹ (94% As); 3 from 600 to 720 cm⁻¹ (94% B). The gap between them is 279 cm⁻¹ wide, and the frequency of its upper edge is 1.87 times that of its lower edge.", "The mean frequency is 427 cm⁻¹. By element it is 619 for B and 236 for As. At 298 K the root-mean-square displacement along one axis is 0.067 Å for B and 0.056 Å for As.", "The zero-point energy is 79.5 meV per atom, and the vibrational free energy, with it, is 58 meV per atom at 298 K, −15 at 600 K and −166 at 1000 K. At 298 K the entropy is 16.0 and the heat capacity at constant volume 17.3 J/(K·mol of atoms), which is 69% of 3R. These leave out anharmonicity, thermal expansion and any part of the electrons or spins.", "Along (ζ, 0, 0), ζ = 0: 0 (×3), 686 (×3); ζ = 1/4*: 86 (×2), 119, 671 (×2), 691; ζ = 1/2: 148 (×2), 225, 636 (×2), 708; ζ = 3/4*: 183 (×2), 294, 613 (×2), 712; ζ = 1: 194 (×2), 321, 605 (×2), 720.", "Along (ζ, ζ, 0), ζ = 0: as above; ζ = 1/4: 99, 122, 165, 662, 667, 685; ζ = 1/2: 161, 218, 254, 623, 634, 681; ζ = 3/4: 188, 246, 285, 603, 612, 695; ζ = 1: 194 (×2), 321, 605 (×2), 720.", "Along (ζ, ζ, ζ), ζ = 0: as above; ζ = 1/8*: 65 (×2), 113, 678 (×2), 684; ζ = 1/4*: 109 (×2), 213, 662 (×2), 683; ζ = 3/8*: 130 (×2), 282, 652 (×2), 687; ζ = 1/2: 137 (×2), 306, 649 (×2), 691."]}, "run_times": {"this_calculation": ["The learned potential PET-OMat, relaxation, and finite-displacement phonons in a supercell (256 atoms, 12 displacements): 13 s on 4 vCPUs (AMD EPYC).", "phonopy, phonon spectrum and thermal properties from given force constants (2 atoms): 2 s on 4 vCPUs (Intel Xeon).", "phonopy, phonon dispersion from given force constants (2 atoms): 2 s on 4 vCPUs (Intel Xeon).", "Together these used 68 vCPU-seconds."]}}